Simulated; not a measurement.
{"series": "Permittivity and gap: perovskite BaZrO₃ with 1 Bi for Ba in 8 formula units, made neutral, in the lowest arrangement found, stress-free", "what_changes": "what makes it neutral", "about": "These values are gathered from the members' own records, and the series may have further members that aren't given here. A pair of members is compared in the methods that have both. The methods disagree on it if two put it in opposite orders, each by more than any stated margin, and it's otherwise too close to tell if one is within that margin. Signs are counted likewise. A percentage is null where the mean size is within the margin. Agreement between methods doesn't show that they're right.", "quantities": [{"quantity": "1000 over the mean static permittivity", "methods_and_checks": ["DFT in VASP at 0 K, in small ordered cells, from structures that the learned potential PET-MAD proposed. Each functional has its own relaxations. A ferroelectric cell's permittivity is that of one frozen domain. So a dopant or strain that makes it more polar can lower it here, and yet raise it at room temperature, by bringing the Curie point nearer. No such permittivity has a check against measurements. Of the checks against measurements that bear on such cells, r²SCAN+rVV10 passed 2 and missed 1, as the members' records say. It missed the check of changes with doping and alloying. A doped cell is one arrangement in one shape of cell, either of which can decide the sign of a change."], "members": [{"member": "1 K for Ba", "note": "By formal charges, its ions' shifts give a polarisation in µC/cm² of 15.6 in r²SCAN+rVV10, 16.3 in PBEsol and 15.9 in the LDA. Its own record lists a doubt.", "r²SCAN+rVV10": 25.0, "PBEsol": 22.4, "LDA": 24.1}, {"member": "1 Li for Ba", "note": "By formal charges, its ions' shifts give a polarisation in µC/cm² of 21.9 in r²SCAN+rVV10, 22.8 in PBEsol and 22.6 in the LDA. Its own record lists a doubt.", "r²SCAN+rVV10": 30.1, "PBEsol": 26.2, "LDA": 28.1}, {"member": "1 Na for Ba", "note": "By formal charges, its ions' shifts give a polarisation in µC/cm² of 14.8 in r²SCAN+rVV10, 15.6 in PBEsol and 14.3 in the LDA. Its own record lists a doubt.", "r²SCAN+rVV10": 22.9, "PBEsol": 19.3, "LDA": 22.4}], "agreement": {"margin": 0.4, "all methods": {"on_each_member's_sign": {"agree": 3, "disagree": 0}, "on_each_pair's_order": {"agree": 3, "disagree": 0}}, "PBEsol against r²SCAN+rVV10": {"on_each_member's_sign": {"agree": 3, "disagree": 0}, "on_each_pair's_order": {"agree": 3, "disagree": 0}, "mean_difference": -3.37, "mean_absolute_difference_as_percent_of_the_mean_size": 12.9, "mean_absolute_difference_in_changes_between_members_as_percent_of_their_mean_size": 18.1}, "LDA against r²SCAN+rVV10": {"on_each_member's_sign": {"agree": 3, "disagree": 0}, "on_each_pair's_order": {"agree": 3, "disagree": 0}, "mean_difference": -1.13, "mean_absolute_difference_as_percent_of_the_mean_size": 4.4, "mean_absolute_difference_in_changes_between_members_as_percent_of_their_mean_size": 20.8}}}, {"quantity": "the permittivity between fields of ±1 MV/cm along the most polarisable axis", "methods_and_checks": ["DFT in VASP at 0 K, in small ordered cells, from structures that the learned potential PET-MAD proposed. Each functional has its own relaxations. For such cells it has no check against measurements. A doped cell is one arrangement in one shape of cell, either of which can decide the sign of a change."], "members": [{"member": "1 K for Ba", "note": "Its own record lists a doubt.", "r²SCAN+rVV10": 41.3, "PBEsol": 45.7, "LDA": 41.7}, {"member": "1 Li for Ba", "note": "Its own record lists a doubt.", "r²SCAN+rVV10": 34.2, "PBEsol": 40.1, "LDA": 38.1}, {"member": "1 Na for Ba", "note": "Its own record lists a doubt.", "r²SCAN+rVV10": 48.4, "PBEsol": 59.2, "LDA": 48.5}], "agreement": {"margin": 1.5, "all methods": {"on_each_member's_sign": {"agree": 3, "disagree": 0}, "on_each_pair's_order": {"agree": 3, "disagree": 0}}, "PBEsol against r²SCAN+rVV10": {"on_each_member's_sign": {"agree": 3, "disagree": 0}, "on_each_pair's_order": {"agree": 3, "disagree": 0}, "mean_difference": 7.03, "mean_absolute_difference_as_percent_of_the_mean_size": 17.0, "mean_absolute_difference_in_changes_between_members_as_percent_of_their_mean_size": 45.1}, "LDA against r²SCAN+rVV10": {"on_each_member's_sign": {"agree": 3, "disagree": 0}, "on_each_pair's_order": {"agree": 3, "disagree": 0}, "mean_difference": 1.47, "mean_absolute_difference_as_percent_of_the_mean_size": 3.6, "mean_absolute_difference_in_changes_between_members_as_percent_of_their_mean_size": 26.8}}}, {"quantity": "the gap, in eV", "methods_and_checks": ["DFT in VASP at 0 K, in small ordered cells, from structures that the learned potential PET-MAD proposed. Each functional has its own relaxations, but for the hybrids and any G₀W₀, which are on the r²SCAN+rVV10 structures. Of the checks against measurements that bear on such cells, HSE06 passed 1 and missed none, as the members' records say. A doped cell is one arrangement in one shape of cell, either of which can decide the sign of a change."], "members": [{"member": "1 K for Ba", "note": "Its own record lists a doubt.", "r²SCAN+rVV10": 3.78, "PBEsol": 3.26, "LDA": 3.28, "HSE06": 4.8, "dielectric-dependent hybrid": 5.11}, {"member": "1 Li for Ba", "note": "Its own record lists a doubt.", "r²SCAN+rVV10": 3.91, "PBEsol": 3.38, "LDA": 3.39, "HSE06": 4.92, "dielectric-dependent hybrid": 5.26}, {"member": "1 Na for Ba", "note": "Its own record lists a doubt.", "r²SCAN+rVV10": 3.83, "PBEsol": 3.31, "LDA": 3.34, "HSE06": 4.85, "dielectric-dependent hybrid": 5.16}], "agreement": {"margin": 0.02, "all methods": {"on_each_member's_sign": {"agree": 3, "disagree": 0}, "on_each_pair's_order": {"agree": 3, "disagree": 0}}, "PBEsol against r²SCAN+rVV10": {"on_each_member's_sign": {"agree": 3, "disagree": 0}, "on_each_pair's_order": {"agree": 3, "disagree": 0}, "mean_difference": -0.523, "mean_absolute_difference_as_percent_of_the_mean_size": 13.6, "mean_absolute_difference_in_changes_between_members_as_percent_of_their_mean_size": 7.7}, "LDA against r²SCAN+rVV10": {"on_each_member's_sign": {"agree": 3, "disagree": 0}, "on_each_pair's_order": {"agree": 3, "disagree": 0}, "mean_difference": -0.503, "mean_absolute_difference_as_percent_of_the_mean_size": 13.1, "mean_absolute_difference_in_changes_between_members_as_percent_of_their_mean_size": 23.1}, "HSE06 against r²SCAN+rVV10": {"on_each_member's_sign": {"agree": 3, "disagree": 0}, "on_each_pair's_order": {"agree": 3, "disagree": 0}, "mean_difference": 1.02, "mean_absolute_difference_as_percent_of_the_mean_size": 26.5, "mean_absolute_difference_in_changes_between_members_as_percent_of_their_mean_size": 7.7}, "dielectric-dependent hybrid against r²SCAN+rVV10": {"on_each_member's_sign": {"agree": 3, "disagree": 0}, "on_each_pair's_order": {"agree": 3, "disagree": 0}, "mean_difference": 1.34, "mean_absolute_difference_as_percent_of_the_mean_size": 34.8, "mean_absolute_difference_in_changes_between_members_as_percent_of_their_mean_size": 15.4}}}]}